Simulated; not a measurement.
{"formula": "NaEuTi2O6", "space_group": "Pmn2_1", "property": "effective masses", "method": {"name": "r²SCAN without spin–orbit coupling or phonons, as the bare bands' conductivity masses, averaged over each edge's carriers at 300 K", "program": "The DFT code and BoltzTraP2 26.3.1"}, "notes": ["A carrier's mass is the harmonic mean over directions.", "The distance to the next band is the least at one k-point, among the states within 0.1 eV of the edge.", "A density-of-states mass is that of one band with both spins which would hold as many carriers.", "Spin–orbit coupling on its heavy atoms can change the masses markedly.", "The moments are held in their order, which a real crystal may have lost at 300 K. Another order, even of nearly the same energy, can halve or double a heavy mass.", "Coordinates of k are in the reciprocal axes of the conventional cell.", "The remaining notes are on the crystal's structure and ground state.", "r²SCAN puts Eu's filled 4f levels too high, which narrows the gap of a compound of divalent Eu or closes it, and its volume can be 5% too small. It also binds trivalent Eu too weakly, by about 0.6 eV for each Eu atom beyond its usual error, in our test against measurement.", "Beside the open 4f shell of trivalent Ce, Eu or Yb, the gap in r²SCAN usually opens at the 4f levels, and was 4 to 8 times too narrow in our tests on five oxides.", "r²SCAN can choose the wrong magnetic order, or give one to a crystal that really has none."], "caution": "Some of these results are doubtful; see the notes after them.", "structure": {"cell": {"a": 7.655, "b": 5.451, "c": 5.353}, "sites": [["Na", "2a", 0, 0.2239, 0], ["Eu", "2a", 0, 0.7001, 0.496], ["Ti", "4b", 0.2477, 0.2394, 0.4898], ["O", "2a", 0, 0.2655, 0.5651], ["O", "2a", 0, 0.7701, 0.925], ["O", "4b", 0.2102, 0.9476, 0.3058], ["O", "4b", 0.2196, 0.4571, 0.2149]], "relaxed_in": "r²SCAN", "starting_structure": "a calculated one from the Alexandria database"}, "values": {"electron_mass_mₑ": 10, "electron_masses_by_direction_mₑ": {"along b": 6.8, "along c": 8.8, "along a": 27}, "electron_density_of_states_mass_mₑ": 9.1, "effective_density_of_conduction_states_at_300_K_per_cm3": 6.9e+20, "conduction_bottom_at": "near k = (0, 0.5, 0.33)", "distance_to_the_next_conduction_band_of_its_spin_eV": 0.0, "distance_to_the_conduction_bottom_of_the_other_spin_eV": 2.11, "hole_mass_mₑ": 7.1, "hole_masses_by_direction_mₑ": {"along c": 4.8, "along b": 6.8, "along a": 15}, "hole_density_of_states_mass_mₑ": 5.0, "effective_density_of_valence_states_at_300_K_per_cm3": 2.8e+20, "valence_top_at": "near k = (0.2, 0, 0)", "distance_to_the_next_valence_band_of_its_spin_eV": 0.0, "distance_to_the_valence_top_of_the_other_spin_eV": 0.22}, "ground_state": {"method": "r²SCAN", "program": "dft", "energy_above_hull_meV_per_atom": 25, "magnetic_order": "ferromagnetic"}, "notes_on_the_results": {"notes": ["The gap of these bands, 0.51 eV, is well under HSE06's, 2.94, so their edges may be other states than the real ones, or have other shapes.", "The remaining notes are on the crystal's structure and ground state.", "The crystal lies 25 meV per atom above another structure of this formula, one from our own calculations in space group Pmc2_1.", "Its Eu has a moment of about 6 μB, which marks it as trivalent, or nearly so. The real trivalent ion has no moment in its ground state, since its orbital moment, which is left out here, cancels its spin. r²SCAN also puts its one empty majority-spin 4f level at or just above the Fermi level, which closes any real gap or makes it far too narrow."], "on_the_method": {"known_error": "We have no test on magnets or on bands as narrow as its electrons' and holes', whose masses depend strongly on the functional, and whose real carriers often hop as small polarons."}}, "run_times": {"this_property": ["r²SCAN single point with band energies, 6 runs (20 atoms, 192 k-points, spin-polarised): from 14 s (bands at 2 k-points) to 1.8 min (bands at 320 k-points) on 16 vCPUs, summing to 7.2 min.", "BoltzTraP2, band interpolation and Boltzmann transport (20 atoms, 17 bands, 338 irreducible k-points): 8 s on 4 vCPUs (Intel Xeon).", "Together these used 1.9 vCPU-hours."]}}